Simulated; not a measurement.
{"formula": "SrBi6O4(PO4)4", "space_group": "P-1", "property": "point defect", "of": {"defect": "Sn on Bi's site", "site": ["Bi", "2i", 0.1941, 0.6954, 0.6731]}, "method": {"name": "DD-RSH-CAM supercell at one k-point, with the atoms held where r²SCAN left them after a search in PBEsol, and corrected for its size", "program": "VASP 6.6.1, with our DFT code for the band gap and the permittivities, and pydefect 0.10.1 for the correction", "known_error": "Seventeen donors' levels were 0.19 eV from measured ones on average, but the six deeper than 0.1 eV were 0.4 off and the worst 1.7."}, "notes": ["Only the nearest neighbours are listed, so longer bonds may be left out.", "In our tests on nine oxides of Zn, Cd or main-group metals, DD-RSH-CAM's gap was always wider than the measured one, by 0.7 eV on average. So this gap may be too wide, and levels may lie nearer one edge or both than is given.", "The remaining notes are on the crystal's structure and ground state.", "With spin–orbit coupling a gap in r²SCAN is usually too narrow, so it needn't be nearer the real one than the gap without."], "caution": "Some of these results are doubtful; see the notes after them.", "values": {"host_band_gap_eV": 6.05, "stable_charges": [1, -1], "transition_levels": [{"charges": "+1/-1", "above_valence_band_eV": 3.12, "below_conduction_band_eV": 2.92}]}, "structure": {"cell": {"a": 6.979, "b": 7.625, "c": 9.215, "alpha": 107.25, "beta": 93.22, "gamma": 112.18}, "sites": [["Sr", "1a", 0, 0, 0], ["Bi", "2i", 0.1941, 0.6954, 0.6731], ["Bi", "2i", 0.3322, 0.1262, 0.5102], ["Bi", "2i", 0.4352, 0.7892, 0.0837], ["P", "2i", 0.0475, 0.2684, 0.7581], ["P", "2i", 0.3456, 0.3982, 0.2576], ["O", "2i", 0.0477, 0.7891, 0.4142], ["O", "2i", 0.1228, 0.8269, 0.1556], ["O", "2i", 0.1288, 0.261, 0.2782], ["O", "2i", 0.1493, 0.5005, 0.8333], ["O", "2i", 0.2123, 0.1779, 0.76], ["O", "2i", 0.3226, 0.9057, 0.9011], ["O", "2i", 0.353, 0.3261, 0.0844], ["O", "2i", 0.3737, 0.6196, 0.314], ["O", "2i", 0.4449, 0.9702, 0.6343], ["O", "2i", 0.4805, 0.6218, 0.6457]], "relaxed_in": "r²SCAN", "starting_structure": "a measured one from the Crystallography Open Database"}, "ground_state": {"method": "r²SCAN", "program": "our DFT code", "energy_above_hull_meV_per_atom": 0, "magnetic_order": "none"}, "notes_on_the_results": {"notes": ["Charges from +1 to −1 were calculated, in a supercell of 93 atoms whose images lie 10.1 Å apart. There, at one mean-value k-point, away from Γ, VASP relaxed eleven defect structures with PBEsol, and then, with r²SCAN, the best at each charge that the defect held. A relaxation stops, often at its first step in the second functional, once it is predicted to gain under 4 meV more in the first or 8 meV in the second, and that gain is counted. One that runs out of steps may have up to 50 meV left. The size correction (after Kumagai and Oba) uses a static permittivity of 17 to 58 by axis. Of three sites it is on the one that is lowest at a charge of −1, by 0.27 and 0.48 eV in PBEsol. Its other charges were started only there, and on another site its levels may differ.", "VASP then ran DD-RSH-CAM on three of the defect's structures and on the perfect cell, with the atoms held. Those are the states that were stable in r²SCAN or might become so, and the hybrid hasn't tested any other charge. The valence-band top is the perfect cell's highest level, moved by r²SCAN's step from its k-point to the true top, and the gap of 6.0 eV is DD-RSH-CAM's by our DFT code. These values leave out spin–orbit coupling, which narrows the ground state's gap by 0.55 eV. DD-RSH-CAM's share of exact exchange falls from 100% at short range to 24% at long range, which is the inverse of the crystal's electronic permittivity, and is half way between at 0.4 Å.", "As the Fermi level rises through the gap, the defect's charge goes from +1 to −1. (+1/−1) lies 3.12 eV above the valence-band top and 2.92 eV below the conduction-band bottom. It takes more than one electron at once (negative U), and there the charge 0 lies 0.15 eV higher.", "Counting from the valence-band top, the study from r²SCAN's energies, in HSE06's gap of 4.9 eV, has (+1/−1) at 2.36 eV. That puts (+1/−1) 2.57 eV below HSE06's conduction-band bottom.", "At a charge of −1, it has 5 O at 2.15 to 2.58 Å, where Bi had 5 O at 2.12 to 2.45 Å. At a charge of +1, it has 5 O at 1.97 to 2.11 Å, where Bi had 5 O at 2.12 to 2.45 Å, and lies 0.4 Å off the site.", "At a charge of 0, DD-RSH-CAM leaves a force of 1.0 eV/Å, net of any in the perfect cell, on an atom of a localised state that misses being stable by 0.15 eV, so that state might gain up to some tenths of an eV by relaxing.", "The remaining notes are on the crystal's structure and ground state.", "Without spin–orbit coupling, a wide gap in r²SCAN of an oxide of Bi is typically within about 10% of the measured edge of absorption."]}, "run_times": {"this_property": ["Our DFT code, r²SCAN DFPT permittivity and Born charges with their ground state (31 atoms, 24 k-points, further k-points of its own for the field's response): 35 s on 16 vCPUs (AMD EPYC).", "Our DFT code, RPA@r²SCAN dielectric matrix at one q-point with its ground state (31 atoms, 2 k-points, 1,776 empty bands, 150 eV screening cutoff): 73 s on 16 vCPUs (AMD EPYC).", "Our DFT code, DD-RSH-CAM single point (31 atoms, 18 k-points): 2.6 min on 16 vCPUs (AMD EPYC).", "Our DFT code, DD-RSH-CAM's screened stand-in single point with band energies (31 atoms, 18 k-points, bands at 4 k-points): 3.8 min on 16 vCPUs (AMD EPYC).", "Our DFT code, r²SCAN single point (31 atoms, 24 k-points): 7 s on 16 vCPUs (AMD EPYC).", "Our DFT code, HSE06 single point with band energies (31 atoms, 18 k-points, bands at 4 k-points): 3.6 min on 16 vCPUs (AMD EPYC).", "Our DFT code, r²SCAN single point with band energies (31 atoms, 60 k-points, bands at 4 k-points): 19 s on 16 vCPUs (AMD EPYC).", "Our DFT code, r²SCAN DFPT Γ-point phonons, permittivity and Born charges with their ground state (31 atoms, 24 k-points, further k-points of its own for the field's response): 2.0 min on 16 vCPUs (AMD EPYC).", "pydefect, finite-size charge corrections, 12 runs: 2 to 3 s each on 4 vCPUs, summing to 30 s.", "Its runs, timed or not, include those on the perfect crystal, and the semilocal search for the defect's structures."]}}